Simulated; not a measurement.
{"formula": "Ti8MoBi2", "space_group": "C2/m", "property": "altermagnetism and spin splitting", "method": {"name": "r²SCAN", "program": "dft", "known_error": "Its classing of a given order agreed with a second analysis for all 137 antiferromagnets in our tests, so it is as sure as the calculated order and structure."}, "notes": ["The values leave out spin–orbit coupling.", "The remaining notes are on the crystal's structure and ground state.", "r²SCAN can give a metal moments that are too large, or that the real one lacks, and can choose the wrong order."], "structure": {"cell": {"a": 14.575, "b": 4.77, "c": 6.293, "beta": 110.36}, "sites": [["Ti", "4i", 0.0988, 0, 0.4127], ["Ti", "4i", 0.1442, 0, 0.893], ["Ti", "4i", 0.3344, 0, 0.8327], ["Ti", "4i", 0.4954, 0, 0.2462], ["Mo", "2a", 0, 0, 0], ["Bi", "4i", 0.3086, 0, 0.3295]], "relaxed_in": "r²SCAN", "starting_structure": "a calculated one from the Alexandria database"}, "values": {"is_altermagnet": false, "largest_spin_moment_within_a_sphere_μB": 1.01}, "ground_state": {"method": "r²SCAN", "program": "dft", "energy_above_hull_meV_per_atom": 81, "magnetic_order": "antiferromagnetic"}, "notes_on_the_results": {"notes": ["In the calculated order, spins are opposed in all of the Ti1–Ti3 pairs at 3.17 Å and in all of the Ti1–Ti1 pairs at 3.42 Å. An element's sites are numbered as they come in the structure. The real crystal's pattern can be another.", "It isn't an altermagnet, since a translation takes one spin's atoms to the other's, which makes the two spins' bands the same at every k-point. None of the orders that were searched is one."]}}